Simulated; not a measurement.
{"what": "One Ar atom of 25 eV hits bare Ru(0001), along the normal, as an ion from a plasma would", "aimed_at": "point 1 of an evenly scattered sequence", "series": "Other records change one of the energy, the projectile, the angle, the aim and the surface.", "method": "Born–Oppenheimer dynamics on r²SCAN forces from plane-wave PAW DFT in VASP, at a cutoff of 400 eV, with the PAW files Ru_sv_GW and Ar_GW, the Γ point, Gaussian smearing of 0.2 eV and no dipole correction. Our script moved the atoms by velocity Verlet, with a varying time step. The slab was relaxed in r²SCAN, to forces of 0.02 eV/Å, and starts at rest, with no thermal or zero-point motion. The Ar arrives as a neutral atom with 25 eV far from the surface, and stands for an ion that has been neutralised on its way in. The atoms at the slab's back are on weak springs, with friction and a mass of at least 16 daltons, so that they take up the shock as a deep solid would. Atoms over 5.3 Å to the side of the first contact have a weaker friction, which takes up what would have spread sideways, unless the projectile has touched them or they're off their sites. Spin-polarised states are tried as atoms come loose, but only for H and for those with two or more unpaired electrons when free, and not always for fast ones, which can be taken out from 1 Å beyond a bond's length. If a trial's state is lower, and the atom or group that gains the moment is loose, that gets the difference back as motion, having been pulled back by too high a state. Otherwise the difference is lost. Whatever comes clear of the slab is taken out of the cell, and its energy is corrected for the rest of its way by calculating it and the slab apart. The run ends 60 fs after the last atom had 1 eV or was on its way out, or at a limit of time or steps. It goes on for up to 510 fs after the hardest collision while a halogen, or a projectile heavier than He, is driven in and most of the energy is potential, since it may then rebound. If a bond has changed, an atom other than H is over 2 Å from its place, or the slab has gained or lost an atom, it's then relaxed with its back held, which is a sudden quench.", "surface": "The slab was cut from the bulk crystal, with 5 atomic layers. The lowest 2 are held at the bulk's places. For this impact it was repeated sideways, to 2.33 times the area. The cell is Ru₁₄₀, over 176 Å², and 8.4 Å thick. Here only 28 atoms count as its back, and the rest are free.", "known_errors": "This is one trajectory, and no yield or mean. The first collision changes smoothly with the aim and the energy, but what leaves and what damage stays can change wholly with a shift of a few tenths of an Å, as a real surface's vibrations would bring. The surface is undamaged, where one under a plasma is soon disordered. The electrons stay in their ground state, so an ion's neutralisation energy and any heating of the electrons are left out. The usual cells' sizes and frictions were tested with the learned potential NEP89 and a ZBL repulsion, on 780 impacts of Ar at 25 to 75 eV on 13 surfaces, against cells of about 800 to 1,500 atoms, which for the amorphous ones were wider but no deeper. The projectile's fate was the same in 97%, and the energy that it kept differed by a mean 0.4% of the impact's. Where either cell lost an atom off its top, both lost as many in about 70%. The counts of broken bonds differed by 28% of their mean. In r²SCAN this method passed our check against measured scattering and trapping of noble gases on Pt and W, which doesn't test damage or sputtering. For Xe of 4 to 14 eV on Pt(111), the 89 of 96 trajectories that left at the measured angles lost a mean 47% of their energy, against 53% measured at 800 K (Rettner, Barker and Bethune, Phys. Rev. Lett. 67, 2183 (1991), read off a later replot). Their mean error was 11% of the loss, and 34% of its larger changes, of which 94% had the right sign. That met the mark that we had set beforehand. Of He atoms of 8, 15 and 25 eV on W(100), in a narrower cell of 64 atoms with the c(2×2) reconstruction, 0 of 32, 4 of 32, 9 of 32 weren't reflected, which a thin slab and a short run overstate, against 1%, 6%, 20% measured (van Gorkum and Kornelsen, Radiat. Eff. 52, 25 (1980)). That met the mark that we had set beforehand.", "depths": "Depths count down from the host's top, which is the highest atom of its own elements in the slab at rest, outside any loose molecule, and are negative above that. Bonds are judged by distance.", "first_atoms_near_the_line_of_flight_in_r²SCAN": [{"atom": "Ru", "depth_Å": 0.0, "off_the_line_by_Å": 0.77, "bonded_to": "9 Ru", "its_shortest_bond_Å": 2.57, "Bader_charge_e": -0.06}, {"atom": "Ru", "depth_Å": 2.05, "off_the_line_by_Å": 1.3, "bonded_to": "12 Ru", "its_shortest_bond_Å": 2.57, "Bader_charge_e": 0.07}, {"atom": "Ru", "depth_Å": 2.05, "off_the_line_by_Å": 1.39, "bonded_to": "12 Ru", "its_shortest_bond_Å": 2.57, "Bader_charge_e": 0.07}, {"atom": "Ru", "depth_Å": 4.2, "off_the_line_by_Å": 0.77, "bonded_to": "12 Ru", "its_shortest_bond_Å": 2.65, "Bader_charge_e": -0.01}], "outcome_in_r²SCAN": "The Ar is reflected, and keeps 11.47 eV (45.9% of its energy). Nothing else leaves within 304 fs. No bond is left broken or new.", "the_trajectory_in_r²SCAN": {"fs": 304, "steps": 99, "the_projectile's_greatest_depth_Å": -1.09, "its_closest_approaches_Å": {"Ru": 1.54}, "what_came_clear": [{"what": "Ar", "through": "the top", "clear_after_fs": 104, "kinetic_energy_far_away_eV": 11.47, "degrees_from_the_normal": 37, "turned_by_degrees": 143, "cost_of_the_rest_of_its_way_when_taken_out_eV": 0.02}], "greatest_kinetic_energy_of_one_of_the_slab's_atoms_eV": {"Ru": {"in_the_trajectory": 9.31, "from_a_head-on_collision_of_two_free_atoms": 20.3}}, "where_the_energy_is_at_the_end_eV": {"the_motion_of_all_that_left": 11.47, "the_motion_of_all_that_stayed": 4.25, "potential_energy": 5.61, "taken_up_by_friction": 3.76, "lost_by_the_total's_error": -0.1}, "some_steps": {"columns": ["fs", "the projectile's depth, Å", "its kinetic energy, eV", "its nearest atom, Å", "the slab's kinetic energy, eV", "the potential energy, eV"], "rows": [[1.2, -4.02, 25.02, "Ru 4.09", 0.0, -0.03], [7.1, -3.37, 24.95, "Ru 3.46", 0.0, -0.02], [13.0, -2.72, 24.75, "Ru 2.83", 0.0, 0.16], [19.0, -2.07, 23.55, "Ru 2.21", 0.01, 1.33], [25.5, -1.43, 14.38, "Ru 1.66", 0.46, 10.04], [28.6, -1.22, 6.86, "Ru 1.54", 2.57, 15.62], [37.7, -1.1, 7.57, "Ru 2.02", 9.64, 7.72], [48.3, -1.38, 8.47, "Ru 2.04", 6.83, 9.73], [67.0, -2.36, 11.16, "Ru 2.95", 7.28, 6.58], [75.8, -2.87, 11.4, "Ru 3.29", 5.76, 7.87], [84.5, -3.39, 11.48, "Ru 3.62", 4.78, 8.78], [102.0, -4.43, 11.49, "Ru 4.49", 4.21, 9.32], [147.8, null, null, null, 4.52, 8.41], [273.8, null, null, null, 5.0, 5.34]]}}, "the_hardest_collision": {"about": "The step with the greatest force on the projectile, before anything had left. Its potential energy counts from the slab at rest and the projectile far away, and is a single point in each method on r²SCAN's structures. ", "fs": 28.6, "depth_Å": -1.22, "nearest_atom": "Ru", "distance_Å": 1.54, "r²SCAN_force_eV_per_Å": 55.1, "the_projectile's_kinetic_energy_eV": 6.86, "potential_energy_eV": {"r²SCAN": 15.62, "r²SCAN+rVV10": 15.39, "PBEsol": 14.8, "RPBE": 16.46}, "the_methods'_spread": "1.66 eV, which is 7% of the impact's energy"}, "starting_structure": {"about": "36 atoms at and beneath the first contact, relaxed in r²SCAN. All places are in Cartesian Å, with x and y from the aim, and z from the host's top. The line of flight crosses x = y = 0 at z = 2.00.", "cell": [[9.343, -10.788, 0.0], [14.014, 2.697, 0.0], [0.0, 0.0, 22.4]], "atoms": ["Ru -0.77 -0.04 0.00", "Ru 1.57 1.30 0.00", "Ru 1.57 -1.39 0.00", "Ru -0.77 2.65 0.00", "Ru -0.77 -2.74 0.00", "Ru -3.10 1.30 0.00", "Ru -3.10 -1.39 0.00", "Ru 3.90 -0.04 0.00", "Ru 1.57 4.00 0.00", "Ru 1.57 -4.09 0.00", "Ru 3.90 2.65 0.00", "Ru 3.90 -2.74 0.00", "Ru -3.10 4.00 0.00", "Ru -3.10 -4.09 0.00", "Ru -0.77 5.35 0.00", "Ru 0.01 1.30 -2.05", "Ru 0.01 -1.39 -2.05", "Ru -2.33 -0.04 -2.05", "Ru 2.35 -0.04 -2.05", "Ru -2.33 2.65 -2.05", "Ru 2.35 2.65 -2.05", "Ru -2.33 -2.74 -2.05", "Ru 2.35 -2.74 -2.05", "Ru 0.01 4.00 -2.05", "Ru 0.01 -4.09 -2.05", "Ru -4.66 1.30 -2.05", "Ru 4.68 1.30 -2.05", "Ru -4.66 -1.39 -2.05", "Ru 4.68 -1.39 -2.05", "Ru -0.77 -0.04 -4.20", "Ru 1.57 1.30 -4.20", "Ru 1.57 -1.39 -4.20", "Ru -0.77 2.65 -4.20", "Ru -0.77 -2.74 -4.20", "Ru -3.10 1.30 -4.20", "Ru -3.10 -1.39 -4.20"]}, "run_times": ["a relaxation in VASP, with no result: 5,925 s on 32 vCPUs (AMD EPYC).", "r²SCAN relaxation in VASP (140 atoms): 9,055 s on 32 vCPUs (Intel Xeon).", "single points of a free atom or molecule in VASP, in several spin states (r²SCAN) (1 atoms): 32 s on 16 vCPUs (AMD EPYC).", "a leg of a r²SCAN trajectory in VASP, 5 runs (141 atoms): 3,464 to 12,997 s each on 32 vCPUs (AMD EPYC).", "single points in VASP (r²SCAN, r²SCAN+rVV10, PBEsol, RPBE), 2 runs (140 to 141 atoms): 2,042 to 3,000 s each on 32 vCPUs (AMD EPYC).", "single points of a free atom or molecule in VASP, in several spin states (r²SCAN, r²SCAN+rVV10, PBEsol, RPBE) (1 atoms): 54 s on 16 vCPUs (AMD EPYC).", "r²SCAN single point in VASP, with Bader's charges by critic2 (140 atoms): 2,023 s on 32 vCPUs (AMD EPYC)."]}